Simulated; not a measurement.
{"property": "core-level binding energies and their shifts (XPS)", "surface": "bare W(110)", "species": "CO (carbon monoxide), adsorbed whole. Its C is bonded to 4 W of the surface; its O is bonded to 1 W of the surface.", "structure_from": "r²SCAN+rVV10 in our DFT code relaxed it, after a search with a learned potential. It's the lowest structure found in which the adsorbate stays whole, and its reactions, which may lead lower, weren't searched for. In that functional it lies at -2.31 eV from the clean slab and the free adsorbate.", "series": ["Core levels after adsorption of light diatomic gases on bare W(110), changing the molecule", "Core levels after adsorption of CO on the close-packed faces of bare metals, changing the metal", "Core levels after adsorption of CO on the metals, nitrides and oxides that meet in selective deposition, changing the surface"], "slab": "The slab was cut from the bulk crystal, with 4 atomic layers. The lowest 2 are held at the bulk's places. Here its cell has 64 W, C and O in all, on 1.13 nm², which makes 0.88 of the added species per nm².", "definition": "A binding energy is the energy that takes one electron out of that atom's core shell, with the other electrons relaxed and the nuclei held, as in the main line of an X-ray photoelectron spectrum (XPS). It counts from the Fermi level. For a shift from a gas, the clean face's work function is added. A shift is this line less the other, so that a positive one is a higher binding energy. Its initial-state part is the change in the depth of the shell's Kohn–Sham level without a hole, and its final-state part is the rest, which is negative where the hole is better screened. Satellites, multiplets and vibrations are left out.", "method": "Plane-wave PAW DFT in VASP 6.6.1, in r²SCAN, RPBE and PBEsol, all on that one structure, with a cutoff of 450 eV, real-space projectors, Gaussian smearing of 0.15 eV, a Γ-centred 3×3 mesh, and the Coulomb kernel cut off across the vacuum. The PAW files are W_sv_GW, C and O. Each energy is the difference of two self-consistent total energies, with and without the hole (ΔSCF). The hole is spherical and has no spin, and the rest of the core is frozen. The runs have no spin. The electron goes to the Fermi level. Our own classical correction, for a charge and its mirror image with the calculated dipole, takes out the repulsion of the hole's periodic images. Charges are Bader's, from critic2, and count the hole's own. They're only a rough guide to a shift, since a hole makes its atom's basin swell, and the border between two atoms of one element moves easily. So a species' gain of Bader electrons overstates what the hole draws from the slab, most of all where its atom is bonded to the surface. A bond here is a distance within about 0.4 Å of the sum of two covalent radii.", "scale": "The calculation gives only differences, so each functional is made to match one measured line of each element, which no shift depends on: O 1s at 539.9 eV in H2O gas (as given by Ozaki et al., 2016); C 1s at 290.84 eV in CH4 gas (as given by Wang and Chong, 2025); W 4f7/2 at 31.4 eV from the Fermi level in tungsten (as given by the X-Ray Data Booklet).", "known_errors": "Our lab check was on faces of metals, clean and with atoms or small molecules. r²SCAN missed 19 measured shifts of the substrate's own top atoms by 0.07 eV on average, or 20% of their mean size (RPBE by 0.06 eV and PBEsol by 0.06 eV), and by 0.1 at most, and had the right sign in 15 of the 15 of 0.2 eV or more. It missed 34 binding energies by 0.20 eV on average, or 0.05% (RPBE by 0.26 eV and PBEsol by 0.27 eV), and by 0.7 at most. In a change of those from one species or surface to another it missed by 0.29 eV, or 23% of the changes' mean size. That met our own marks. It had no case like this one, with such a species on this sort of substrate, so these values' errors may be larger. On the molecules by which we chose the PAW files, r²SCAN's shifts differed on average from those of all-electron PySCF, whose whole core relaxes, by 0.03 eV for O (2%; 8 molecules; 0.05 eV in the final-state part alone), 0.05 eV for C (1%; 10 molecules; 0.03 eV in the final-state part alone) and 0.07 eV for W (1%; 4 molecules; 0.03 eV in the final-state part alone). In tests on Al, Cu or Ru, a line moved by 0.02 eV on average and 0.07 at most with the holes twice as far apart, at the same coverage (6 holes, in PBEsol); by 0.01 eV on average and 0.02 at most with a finer k-mesh (6 holes, in PBEsol); by 0.04 eV on average and 0.14 at most with a cutoff of 600 eV and exact projectors (6 holes, in r²SCAN). At the top of a tall species the holes' distance moved one by 0.11 eV. No thicker slab of a metal was tested. No shift of a surface species from a free molecule was checked against measurements, and such a one also has the error of the face's vacuum level. The lines are for this coverage, and include the field of the species in the other cells. In three PBEsol tests outside metals, a quarter of the coverage moved a line by 0.14 to 0.37 eV, or 14 to 27% of the species' change to the vacuum level. A line also depends on its structure: bonds 0.02 Å shorter moved one molecule's Hf 4f by 0.22 eV.", "substrate": {"about": "Its own lines are of a hole in a supercell of 64 atoms of the bulk crystal, at the slab's calculated lattice. The scales' crystals have lattices of their own, so even a pure metal's line can differ a little from the one that sets its scale.", "binding_energy_eV": {"W 4f7/2": {"r²SCAN": 31.39, "RPBE": 31.39, "PBEsol": 31.39}}, "clean_face's_work_function_eV": {"r²SCAN": 4.92, "RPBE": 4.68, "PBEsol": 4.92}, "work_function_with_the_species_in_r²SCAN_eV": 5.03}, "lines": [{"line": "O 1s", "atom": "O1", "which_is": "O in CO, bonded to C, and to W of the surface", "atoms_like_it_with_itself": 1, "bond_lengths_ang": {"C": [1.26], "surface W": [2.2]}, "height_over_the_clean_face's_outermost_heavy_atom_ang": 2.2, "binding_energy_eV": {"r²SCAN": 530.97, "RPBE": 531.01, "PBEsol": 531.15}, "shifts": [{"from": "free CO's O bonded to C", "eV": {"r²SCAN": -6.77, "RPBE": -6.86, "PBEsol": -6.67}, "initial-state_part_in_r²SCAN_eV": -1.05, "final-state_part_in_r²SCAN_eV": -5.72}], "in_r²SCAN": {"bader_charge_without_and_with_the_hole_e": [-1.17, -0.77], "species'_gain_of_bader_electrons_with_the_hole": 0.86, "correction_for_the_hole's_images_already_included_eV": 0.0}}, {"line": "C 1s", "atom": "C2", "which_is": "C in CO, bonded to O, and to 4 W of the surface", "atoms_like_it_with_itself": 1, "bond_lengths_ang": {"O": [1.26], "surface W": [1.99, 2.21, 2.7, 2.7]}, "height_over_the_clean_face's_outermost_heavy_atom_ang": 1.4, "binding_energy_eV": {"r²SCAN": 284.69, "RPBE": 284.69, "PBEsol": 284.91}, "shifts": [{"from": "free CO's C bonded to O", "eV": {"r²SCAN": -6.74, "RPBE": -6.74, "PBEsol": -6.57}, "initial-state_part_in_r²SCAN_eV": 0.01, "final-state_part_in_r²SCAN_eV": -6.75}], "in_r²SCAN": {"bader_charge_without_and_with_the_hole_e": [0.06, -0.56], "species'_gain_of_bader_electrons_with_the_hole": 1.08, "correction_for_the_hole's_images_already_included_eV": 0.0}}, {"line": "W 4f7/2", "atom": "W3", "which_is": "surface W bonded to 10 W, and to O and C of the species", "atoms_like_it_with_itself": 1, "bond_lengths_ang": {"W": "2.73 to 3.17", "species O": [2.2], "species C": [2.21]}, "height_over_the_clean_face's_outermost_heavy_atom_ang": 0.1, "binding_energy_eV": {"r²SCAN": 31.41, "RPBE": 31.4, "PBEsol": 31.41}, "shifts": [{"from": "the substrate's own line", "eV": {"r²SCAN": 0.02, "RPBE": 0.01, "PBEsol": 0.02}, "initial-state_part_in_r²SCAN_eV": 0.18, "final-state_part_in_r²SCAN_eV": -0.16}], "in_r²SCAN": {"bader_charge_without_and_with_the_hole_e": [0.34, -0.22], "correction_for_the_hole's_images_already_included_eV": 0.0}}, {"line": "W 4f7/2", "atom": "W4", "which_is": "surface W bonded to 10 W, and to C of the species", "atoms_like_it_with_itself": 3, "bond_lengths_ang": {"W": "2.67 to 3.18", "species C": [2.7]}, "height_over_the_clean_face's_outermost_heavy_atom_ang": 0.0, "binding_energy_eV": {"r²SCAN": 31.25, "RPBE": 31.25, "PBEsol": 31.26}, "shifts": [{"from": "the substrate's own line", "eV": {"r²SCAN": -0.14, "RPBE": -0.14, "PBEsol": -0.13}, "initial-state_part_in_r²SCAN_eV": 0.08, "final-state_part_in_r²SCAN_eV": -0.22}], "in_r²SCAN": {"bader_charge_without_and_with_the_hole_e": [0.1, -0.47], "range_of_the_like_atoms'_initial-state_shifts_from_this_one_eV": [-0.18, 0.0], "correction_for_the_hole's_images_already_included_eV": 0.0}}], "agreement_of_the_functionals": {"shifts_whose_sign_they_agree_on": 3, "shifts_whose_sign_they_disagree_on": 0, "other_shifts_within_0.1_eV_of_zero_in_one_or_more": 1, "their_mean_span": "0.10 eV, or 3% of the shifts' mean size"}, "clean_face's_top_atoms'_binding_energies_in_r²SCAN_eV": ["W bonded to 10 W, 0.0 Å deep: 31.16", "W bonded to 14 W, 2.2 Å deep: 31.40"], "structure": {"about": "In Å, with z along the outward normal. The atoms with lines are numbered, and the rest of the species and the slab's nearest atoms follow.", "cell_ang": [[10.951, 0.0, 0.0], [-3.65, 10.325, 0.0], [0.0, 0.0, 19.0]], "atoms": ["O1 0.00 0.00 0.00", "C2 0.59 0.84 -0.72", "W3 -0.41 -0.58 -2.09", "W4 2.39 -0.56 -2.17", "W 1.42 2.01 -2.10", "W 3.25 0.75 -4.33", "W 1.42 -1.83 -4.33", "W 5.08 -0.56 -2.17", "W -1.33 2.07 -2.17", "W 3.25 -3.13 -2.17", "W 0.52 -3.14 -2.18", "W -3.14 -0.55 -2.18", "W -1.32 -1.86 -4.35", "W 0.52 0.73 -4.34", "W 4.16 -1.84 -4.34", "W -2.23 -3.15 -2.19", "W -2.20 0.73 -4.33", "W 4.18 2.02 -2.17"]}, "run_times": ["the ground state of a slab in VASP, in PBEsol and then RPBE and then r²SCAN (66 atoms): 5,857 s on 16 vCPUs (AMD EPYC).", "a core hole of a slab in VASP, in PBEsol and then RPBE and then r²SCAN, 4 runs (66 atoms): 3,909 to 5,442 s each on 16 vCPUs (AMD EPYC, Intel Xeon)."]}